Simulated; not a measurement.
{"formula": "Y2Ir3Al9", "space_group": "Cmcm", "property": "electric field gradients and quadrupole couplings", "method": {"name": "r²SCAN", "program": "dft", "known_error": "In our tests on 74 crystals, 83 quadrupole couplings of various elements lay typically 10% from the measured ones, and within 25% four times in five, though small ones can be far off."}, "notes": ["Spin–orbit coupling is left out, which can move the gradients at and beside Ir. In our tests it moved some heavy elements' by next to nothing, and Bi's in Bi₂Se₃ by over half."], "caution": "Some of these results are doubtful; see the notes after them.", "values": {"sites": null}, "structure": {"cell": {"a": 12.979, "b": 7.57, "c": 9.437}, "sites": [["Y", "8g", 0.1616, 0.167, 0.25], ["Ir", "4a", 0, 0, 0], ["Ir", "8e", 0.328, 0, 0], ["Al", "4c", 0, 0.8699, 0.25], ["Al", "8f", 0, 0.3336, 0.0487], ["Al", "8g", 0.1043, 0.5562, 0.25], ["Al", "16h", 0.1669, 0.1684, 0.5736]], "relaxed_in": "r²SCAN", "starting_structure": "a calculated one from the Materials Project"}, "ground_state": {"method": "r²SCAN", "program": "dft", "energy_above_hull_meV_per_atom": 0, "magnetic_order": "none"}, "notes_on_the_results": {"notes": ["The gradients are for atoms at rest. Vzz is the tensor's principal value of largest size, in 10²¹ V/m², and η its asymmetry. C_Q is the size of eQVzz/h, for ¹⁹¹Ir, which has spin 3/2 and Q = +816 mb (Stone, IAEA, INDC(NDS)-0833, 2021). A site's number counts its element's sites in the structure's order. None is given as a value, since a gradient at Ir didn't settle.", "At Ir1, Vzz = −4.68 at 62° to its shortest bond (to Al) and η = 0.66, so ¹⁹¹Ir has C_Q = 92.3 MHz and its NQR line at 49.3 MHz. A coarser mesh of k-points changes it by 13%.", "The gradient at Ir2 didn't settle, since its Vzz of about +2.37 changes by 0.67 on a coarser mesh of k-points.", "By Löwdin's projections, Ir1's d orbitals hold 8.17 electrons, and dxy + dx²−y² − (dxz + dyz)/2 − dz² is −0.01, with z along the axis of Vzz. These counts move charge from anions to cations, so they compare only between sites with like neighbours, and to about 0.03 electron. A positive imbalance makes Vzz more positive, but uneven p orbitals, which aren't counted, often outweigh it.", "Vzz at other sites: Y −1.18, Al1 −1.87 (with η = 0.96, so of unsure sign), Al2 +4.08, Al3 +2.09 (with η = 0.97, so of unsure sign), Al4 +2.27.", "At another element's site that isn't called unsure, a coarser mesh of k-points may change the gradient by up to a quarter, or by 0.04 × 10²¹ V/m² where it is small."]}, "run_times": {"this_property": ["r²SCAN single point with electric field gradients, 2 runs (28 atoms, 800 eV cutoff): 80 s (144 k-points) and 1.7 min (240 k-points) on 16 vCPUs (AMD EPYC).", "r²SCAN single point (28 atoms, 192 k-points): 26 s on 16 vCPUs (AMD EPYC).", "Together these used 55 vCPU-minutes."]}}